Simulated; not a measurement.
{"formula": "Be2(BO3)(OH)", "space_group": "Pbca", "property": "the electronic and static permittivities, Born charges and optical vibrations at Γ", "method": {"name": "the dielectric response, starting from the crystal as relaxed in PBE0", "program": "our DFT code", "run_in": "PBE0", "as_run": ["Our DFT code calculated the response to a field and the vibrations at Γ by perturbation theory in PBE0, for the relaxed crystal. The force constants come from a coarser k-mesh than usual, and are corrected by the change that r²SCAN shows between the two."], "by_quantity": ["birefringence: PBE0, of the electrons alone, at long wavelengths; in size", "refractive index: PBE0, of the electrons alone, at long wavelengths"], "in_general": "Perturbation theory gives the electronic permittivity and, except in most magnets, the Born charges. Where it can't take the ground state's functional, another stands in. Harmonic vibrations give the ions' part. Against measurements, r²SCAN's electronic permittivity was typically 5% off (HSE06's 2%), at worst 31% high or 66% low, and the top frequency 3%. Across 120 crystals, r²SCAN's static permittivity was typically 4% off below 20, and 21% above. Our DFT code gives the electrons' response and force constants. A repeat uses VASP. Our own scripts take slopes where runs give only forces or Berry phases, impose symmetry and sum rules, find the modes, and apply Gonze and Lee's formulas."}, "notes": ["Our DFT code calculated the response to a field and the vibrations at Γ by perturbation theory in PBE0, for the relaxed crystal. The force constants come from a coarser k-mesh than usual, and are corrected by the change that r²SCAN shows between the two."], "values": {"electronic_permittivity": 2.48, "static_permittivity": 4.6, "refractive_index": 1.574, "birefringence": 0.073, "lowest_optical_vibration_at_Γ_in_cm⁻¹": 93, "highest_vibration_at_Γ_without_the_longitudinal_shift_in_cm⁻¹": 3680, "highest_vibration_at_Γ_with_the_longitudinal_shift_in_cm⁻¹": 3681}, "structure": {"cell": {"a": 4.42, "b": 9.829, "c": 12.183}, "sites": [["Be", "8c", 0.2227, 0.2392, 0.0682], ["Be", "8c", 0.2389, 0.0052, 0.1889], ["H", "8c", 0.0412, 0.1806, 0.722], ["B", "8c", 0.226, 0.109, 0.392], ["O", "8c", 0.0829, 0.6043, 0.1043], ["O", "8c", 0.1179, 0.689, 0.4643], ["O", "8c", 0.12, 0.5397, 0.3121], ["O", "8c", 0.2058, 0.1568, 0.673]], "relaxed_in": "PBE0", "starting_structure": "a calculated one from the Materials Project"}, "notes_on_the_results": {"notes": ["Electronic permittivity ε∞, with the ions held: 2.60 along a, 2.37 along b and 2.47 along c, with a mean of 2.48. Well below the gap and above the vibrations, the mean gives a refractive index of 1.574, and the birefringence is 0.073.", "Born charges in e, as means over directions, with their range over an element's sites: Be +1.85 to +1.86, H +0.51, B +2.09, O −1.63 to −1.42.", "Static permittivity, with the ions free and the cell held: 4.87 along a, 4.32 along b and 4.58 along c, with a mean of 4.59. Of the 2.11 that the ions add to the mean, 0.45 comes from the vibration at 765 cm⁻¹ (kinetic energy 77% Be and 19% O), 0.31 from that at 738 cm⁻¹ (60% Be and 34% O) and 0.19 from that at 750 cm⁻¹ (56% Be and 34% O). The polar vibrations' mean frequency, weighted by what each adds and taken over inverse squares, is 750 cm⁻¹. That leaves out those under 362 cm⁻¹, which together add only 0.10.", "Optical vibrations at Γ, without the longitudinal shift, run from 93 to 3680 cm⁻¹, and number 189. The lowest one's kinetic energy is 72% O, 15% Be and 12% B, and the highest one's 94% H. With the field that a long polar wave brings, the highest frequency in any direction is 3681 cm⁻¹."]}, "run_times": {"this_calculation": ["Our DFT code, PBE0 DFPT Γ-point phonons with their ground state (64 atoms, 8 k-points): 33 min on 32 vCPUs (AMD EPYC).", "Our DFT code, r²SCAN DFPT Γ-point phonons with their ground state, 2 runs (64 atoms): 60 s (8 k-points) and 85 s (20 k-points) on 16 vCPUs (AMD EPYC).", "Our DFT code, PBE0 single point (64 atoms, 6 k-points): 15 s on 16 vCPUs (AMD EPYC).", "Our DFT code, PBE0 DFPT permittivity and Born charges with their ground state (64 atoms, 6 k-points): 8.0 min on 16 vCPUs (AMD EPYC).", "Together these used 21 vCPU-hours."]}}